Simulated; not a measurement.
{"formula": "HfW2", "space_group": "Fd-3m", "property": "relaxed structure and formation energy", "method": {"name": "r²SCAN", "program": "dft", "known_error": "On alloys and other crystals with few anions or none in our tests, it missed measured formation enthalpies by 0.05 eV per atom and volumes by 1.5% on average."}, "notes": ["A learned potential took the relaxation's first steps, and DFT finished it. No distortion of lower symmetry was looked for, except any that an order of spins or orbitals brings, so the crystal may be unstable against one.", "The values with spin–orbit coupling rest on a further run, with no atom moved. All the others leave it out.", "The hull is built from a list of measured and predicted phases of these elements, in the same method. Most of those were relaxed by a learned potential and then loosely by DFT, which in a few left the potential's cell as it was.", "In our tests the cohesive energies of 22 transition metals missed by 0.4 eV per atom on average, and a compound carries its elements' errors in proportion.", "The states at the Fermi level are averaged over about 0.1 eV.", "The formation energy is relative to hcp Hf and bcc W."], "structure": {"origin_choice": 2, "cell": {"a": 7.587}, "sites": [["Hf", "8a", 0.125, 0.125, 0.125], ["W", "16d", 0.5, 0.5, 0.5]], "relaxed_in": "r²SCAN", "before_relaxation": {"source": "a measured one from the Crystallography Open Database", "space_group": "Fd-3m", "origin_choice": 2, "cell": {"a": 7.583}, "sites": [["Hf", "8a", 0.125, 0.125, 0.125], ["W", "16d", 0.5, 0.5, 0.5]]}}, "values": {"formation_energy_eV_per_atom": -0.166, "energy_above_hull_meV_per_atom": 0, "cohesive_energy_eV_per_atom": 7.6, "band_gap_eV": 0.0, "states_at_fermi_level_per_eV_per_atom": 0.36, "unenhanced_sommerfeld_coefficient_mJ_per_K2_per_mol_of_atoms": 0.85, "density_g_per_cm3": 16.61, "volume_Å3_per_atom": 18.2, "magnetic_order": "none", "formation_energy_with_spin_orbit_eV_per_atom": -0.157, "band_gap_with_spin_orbit_eV": 0.0, "states_at_fermi_level_with_spin_orbit_per_eV_per_atom": 0.38, "dimensions_of_bonding": 3, "is_polar": false, "nearest_neighbours_Å": {"W–W": 2.68, "Hf–W": 3.15}, "neighbours": {"Hf": "12 W at 3.15 Å and 4 Hf at 3.29 Å", "W": "6 W at 2.68 Å and 6 Hf at 3.15 Å [icosahedron]"}, "lowest_mixture_of_other_formulas": [{"formula": "W", "share_of_atoms": 0.667}, {"formula": "Hf", "share_of_atoms": 0.333}], "energy_above_that_mixture_meV_per_atom": -166}, "measured": ["Measured at an unlisted temperature: a = 7.583 Å (Rapp, Journal of the Less-Common Metals 21, 27, 1970; COD 1538989). The relaxed volume is 0.2% larger.", "Measured: density 16.8 g/cm³ (approximate).", "Measured: density 17.03 g/cm³ (Cu2Mg type).", "Measured: volume 18.23 Å³/atom (diffraction)."], "notes_on_the_results": {"notes": ["Only estimates put some other structures of this formula higher, so one may still be lower. They rest partly on a stored DFT result in the DFT code's r²SCAN, and partly on a structure that a learned potential relaxed, and DFT didn't. The nearest is in space group P6_3/mmc, and is estimated to lie about 10 meV per atom higher.", "The relaxed crystal is itself among the listed phases, one from the Materials Project, and the Materials Project or the COD lists a sample in its space group.", "No lower state came from starting with parallel spins."]}, "run_times": {"relaxation_and_ground_state": ["r²SCAN single point, 5 runs (6 atoms): from 2 s (7×7×7 k-mesh, light settings) to 7 s (7×7×7 k-mesh, spin-polarised, light settings) on 4 vCPUs (AMD EPYC), summing to 22 s.", "r²SCAN relaxation (6 atoms, 7×7×7 k-mesh, 5 steps): 9 s on 4 vCPUs (AMD EPYC).", "r²SCAN single point with band energies (6 atoms, 432 k-points, bands at 72 k-points): 5 s on 4 vCPUs (AMD EPYC).", "r²SCAN single point with density of states (6 atoms, 6×6×6 k-mesh, 12×12×12 k-mesh for the density of states): 3 s on 4 vCPUs (AMD EPYC).", "r²SCAN+SOC single point with density of states (6 atoms, 6×6×6 k-mesh, 12×12×12 k-mesh for the density of states): 34 s on 16 vCPUs (Intel Xeon).", "Together these used 12 vCPU-minutes."]}}